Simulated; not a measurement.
{"series": "XPS lines: Interstitials at interface 1, in a stack of monoclinic HfO₂(010) between W(110) electrodes with 5.6 more O per nm², by the element", "what_changes": "the element. The atom with the hole differs too, as each member says", "about": "These values are gathered from the members' own records, and the series may have further members that aren't given here. A pair of members is compared in the methods that have both. The methods disagree on it if two put it in opposite orders, each by more than any stated margin, and it's otherwise too close to tell if one is within that margin. Signs are counted likewise. A percentage is null where the mean size is within the margin. Agreement between methods doesn't show that they're right.", "quantities": [{"quantity": "the change that the defect makes in an atom's Hf 4f binding energy, in eV", "methods_and_checks": ["XPS binding energies by ΔSCF in VASP 6.6.1, with plane waves to 420 eV and PAW potentials, in the meta-GGA r²SCAN, the meta-GGA LAK and the GGA PBEsol, each self-consistent. A binding energy is the total energy with one core electron taken from one atom, less the ground state's, with the atoms held. The valence electrons relax about the hole. The hole is spherical and has no spin, and the other core electrons are frozen, so there are no multiplets, spin–orbit splittings, satellites or widths. The structures were relaxed beforehand in our DFT code's r²SCAN. The runs have the one k-point (¼, ¼, 0), 0.2 eV of Gaussian smearing and no spin. The electron goes to the Fermi level, so the cell stays neutral. The hole's periodic images are removed by this study's own model of a Gaussian charge between grounded plates, with the oxide's calculated optical permittivity. The metal's electrons screen the hole, partly on its own atom, whose gain is counted in the bands within about 1 eV of the Fermi level. Holes are made only in the metal and within about 5.5 Å of it, since in so small a cell a further one and its images can pull the oxide's conduction band down to the Fermi level. The defect has the lowest form that a search found near its site, from starts that were built by rule or proposed by learned potentials. It's named as it was built, and its bonds show what it became. Only a few of the added and near atoms have a hole. Most near ones were picked for a bond to an added atom or for the largest change of their potential in our DFT code, so they aren't typical. The Fermi level sets its charge. Its own images are removed by that model too, with the static permittivity and a charge that is fitted to the far atoms' levels. Each binding energy is calculated as a difference from the same line in a gas. A shift uses no measured value. Against measurements, this study's HSE06 values (r²SCAN's at metals) were off on average by 0.32 eV (28.4%) in 55 shifts of atoms at interfaces or defects (with the right sign in 50 of the 51 of 0.3 eV or more), 0.33 eV (12.1%) in 16 shifts between layers (with the right sign in 16 of the 16 of 0.3 eV or more) and 0.42 eV (42% of a typical shift of 1 eV) in 38 lines counted from another element's or from a metal's Fermi level. Our marks are 25% with nine right signs in ten for each of the first two groups, and 0.5 eV for the third. By those, the first misses. Without GeO₂'s values, whose miss led us to change Ge's PAW file, the first group was 0.29 eV (26.6%) off, and the first misses. 49 more measured values have no calculated one. A measured peak's assignment to a bonding is itself often inferred, and some were measured on another shell, as Ga's and Ge's 3d. As a test of the frozen core, HSE06's shifts between gas molecules were set against all-electron ΔSCF in PySCF: Hf 4f was, on average over 3 shifts, 0.29 eV (21%) too large. Each value is one atom's, in one small model, and atoms of one bonding differ by a few tenths of an eV in a glass. The core is frozen but for the hole."], "members": [{"member": "interstitial H, 1.3 Å outside the electrode's outer plane at interface 1: Hf84, bonded to the added H, with bonds to six O and one H", "note": "In r²SCAN, LAK and PBEsol the hole on Hf84 with the defect takes much of an electron from the metal, so its line is a well-screened state's, up to about 1 eV under the poorly screened one. In r²SCAN, LAK and PBEsol the hole on Hf84 in the clean stack takes much of an electron from the metal, so its line is a well-screened state's, up to about 1 eV under the poorly screened one.", "r²SCAN": 0.19, "LAK": 0.21, "PBEsol": 0.18}, {"member": "interstitial N, 1.7 Å into the monoclinic HfO₂(010) from the electrode's outer plane at interface 1: Hf84, bonded to the added N, with bonds to six O and one N", "note": "With the defect, O78 lies 2.2 Å from its own site in the clean stack; the added N256 has taken the site of O78. In r²SCAN, LAK and PBEsol the hole on Hf84 with the defect takes much of an electron from the metal, so its line is a well-screened state's, up to about 1 eV under the poorly screened one. In r²SCAN, LAK and PBEsol the hole on Hf84 in the clean stack takes much of an electron from the metal, so its line is a well-screened state's, up to about 1 eV under the poorly screened one.", "r²SCAN": -0.18, "LAK": -0.15, "PBEsol": -0.2}, {"member": "interstitial O, 1.5 Å into the monoclinic HfO₂(010) from the electrode's outer plane at interface 1: Hf84, bonded to the added O, with bonds to seven O", "note": "In r²SCAN, LAK and PBEsol the hole on Hf84 with the defect takes much of an electron from the metal, so its line is a well-screened state's, up to about 1 eV under the poorly screened one. In r²SCAN, LAK and PBEsol the hole on Hf84 in the clean stack takes much of an electron from the metal, so its line is a well-screened state's, up to about 1 eV under the poorly screened one.", "r²SCAN": -0.01, "LAK": 0.02, "PBEsol": -0.04}], "agreement": {"margin": 0.1, "all methods": {"on_each_member's_sign": {"agree": 2, "disagree": 0, "too_close_to_tell": 1}, "on_each_pair's_order": {"agree": 3, "disagree": 0}}, "LAK against r²SCAN": {"on_each_member's_sign": {"agree": 2, "disagree": 0, "too_close_to_tell": 1}, "on_each_pair's_order": {"agree": 3, "disagree": 0}, "mean_difference": 0.0267, "mean_absolute_difference_as_percent_of_the_mean_size": 21.1, "mean_absolute_difference_in_changes_between_members_as_percent_of_their_mean_size": 2.7}, "PBEsol against r²SCAN": {"on_each_member's_sign": {"agree": 2, "disagree": 0, "too_close_to_tell": 1}, "on_each_pair's_order": {"agree": 3, "disagree": 0}, "mean_difference": -0.02, "mean_absolute_difference_as_percent_of_the_mean_size": 15.8, "mean_absolute_difference_in_changes_between_members_as_percent_of_their_mean_size": 5.4}}}, {"quantity": "the change that the defect makes in an atom's O 1s binding energy, in eV", "methods_and_checks": ["XPS binding energies by ΔSCF in VASP 6.6.1, with plane waves to 420 eV and PAW potentials, in the meta-GGA r²SCAN, the meta-GGA LAK and the GGA PBEsol, each self-consistent. A binding energy is the total energy with one core electron taken from one atom, less the ground state's, with the atoms held. The valence electrons relax about the hole. The hole is spherical and has no spin, and the other core electrons are frozen, so there are no multiplets, spin–orbit splittings, satellites or widths. The structures were relaxed beforehand in our DFT code's r²SCAN. The runs have the one k-point (¼, ¼, 0), 0.2 eV of Gaussian smearing and no spin. The electron goes to the Fermi level, so the cell stays neutral. The hole's periodic images are removed by this study's own model of a Gaussian charge between grounded plates, with the oxide's calculated optical permittivity. The metal's electrons screen the hole, partly on its own atom, whose gain is counted in the bands within about 1 eV of the Fermi level. Holes are made only in the metal and within about 5.5 Å of it, since in so small a cell a further one and its images can pull the oxide's conduction band down to the Fermi level. The defect has the lowest form that a search found near its site, from starts that were built by rule or proposed by learned potentials. It's named as it was built, and its bonds show what it became. Only a few of the added and near atoms have a hole. Most near ones were picked for a bond to an added atom or for the largest change of their potential in our DFT code, so they aren't typical. The Fermi level sets its charge. Its own images are removed by that model too, with the static permittivity and a charge that is fitted to the far atoms' levels. Each binding energy is calculated as a difference from the same line in a gas, and put on an absolute scale by the measured O 1s at 539.9 eV in H₂O (as given in Huang, J. Chem. Theory Comput., 20, 7990, 2024). A shift uses no measured value. Against measurements, this study's HSE06 values (r²SCAN's at metals) were off on average by 0.32 eV (28.4%) in 55 shifts of atoms at interfaces or defects (with the right sign in 50 of the 51 of 0.3 eV or more), 0.33 eV (12.1%) in 16 shifts between layers (with the right sign in 16 of the 16 of 0.3 eV or more) and 0.42 eV (42% of a typical shift of 1 eV) in 38 lines counted from another element's or from a metal's Fermi level. Our marks are 25% with nine right signs in ten for each of the first two groups, and 0.5 eV for the third. By those, the first misses. Without GeO₂'s values, whose miss led us to change Ge's PAW file, the first group was 0.29 eV (26.6%) off, and the first misses. 49 more measured values have no calculated one. A measured peak's assignment to a bonding is itself often inferred, and some were measured on another shell, as Ga's and Ge's 3d. Of the shifts in the first two groups, O's 12 were 0.50 eV (32.1%) off. As a test of the frozen core, HSE06's shifts between gas molecules were set against all-electron ΔSCF in PySCF: O 1s was, on average over 15 shifts, 0.02 eV (1%) off. Each value is one atom's, in one small model, and atoms of one bonding differ by a few tenths of an eV in a glass. The core is frozen but for the hole."], "members": [{"member": "interstitial H, 1.3 Å outside the electrode's outer plane at interface 1: O78, 2.4 Å from the defect's centre, with bonds to two Hf and two W", "r²SCAN": 0.26, "LAK": 0.27, "PBEsol": 0.28}, {"member": "interstitial N, 1.7 Å into the monoclinic HfO₂(010) from the electrode's outer plane at interface 1: O78, 2.6 Å from the defect's centre, with bonds to two W and one Hf", "note": "With the defect, O78 lies 2.2 Å from its own site in the clean stack; the added N256 has taken the site of O78.", "r²SCAN": -0.59, "LAK": -0.61, "PBEsol": -0.5}, {"member": "interstitial O, 1.5 Å into the monoclinic HfO₂(010) from the electrode's outer plane at interface 1: O96, 3.2 Å from the defect's centre, with bonds to four Hf", "r²SCAN": 0.11, "LAK": 0.12, "PBEsol": 0.11}], "agreement": {"margin": 0.1, "all methods": {"on_each_member's_sign": {"agree": 3, "disagree": 0}, "on_each_pair's_order": {"agree": 3, "disagree": 0}}, "LAK against r²SCAN": {"on_each_member's_sign": {"agree": 3, "disagree": 0}, "on_each_pair's_order": {"agree": 3, "disagree": 0}, "mean_difference": 0.0, "mean_absolute_difference_as_percent_of_the_mean_size": 4.2, "mean_absolute_difference_in_changes_between_members_as_percent_of_their_mean_size": 3.5}, "PBEsol against r²SCAN": {"on_each_member's_sign": {"agree": 3, "disagree": 0}, "on_each_pair's_order": {"agree": 3, "disagree": 0}, "mean_difference": 0.0367, "mean_absolute_difference_as_percent_of_the_mean_size": 11.5, "mean_absolute_difference_in_changes_between_members_as_percent_of_their_mean_size": 10.6}}}, {"quantity": "the change that the defect makes in an atom's W 4f binding energy, in eV", "methods_and_checks": ["XPS binding energies by ΔSCF in VASP 6.6.1, with plane waves to 420 eV and PAW potentials, in the meta-GGA r²SCAN, the meta-GGA LAK and the GGA PBEsol, each self-consistent. A binding energy is the total energy with one core electron taken from one atom, less the ground state's, with the atoms held. The valence electrons relax about the hole. The hole is spherical and has no spin, and the other core electrons are frozen, so there are no multiplets, spin–orbit splittings, satellites or widths. The structures were relaxed beforehand in our DFT code's r²SCAN. The runs have the one k-point (¼, ¼, 0), 0.2 eV of Gaussian smearing and no spin. The electron goes to the Fermi level, so the cell stays neutral. The hole's periodic images are removed by this study's own model of a Gaussian charge between grounded plates, with the oxide's calculated optical permittivity. The metal's electrons screen the hole, partly on its own atom, whose gain is counted in the bands within about 1 eV of the Fermi level. Holes are made only in the metal and within about 5.5 Å of it, since in so small a cell a further one and its images can pull the oxide's conduction band down to the Fermi level. The defect has the lowest form that a search found near its site, from starts that were built by rule or proposed by learned potentials. It's named as it was built, and its bonds show what it became. Only a few of the added and near atoms have a hole. Most near ones were picked for a bond to an added atom or for the largest change of their potential in our DFT code, so they aren't typical. The Fermi level sets its charge. Its own images are removed by that model too, with the static permittivity and a charge that is fitted to the far atoms' levels. Each binding energy is calculated as a difference from the same line in a gas, and put on an absolute scale by the measured W 4f₇/₂ at 37.92 eV in W(CO)₆ (as given in Chen, Lawrence Berkeley Laboratory preprint LBL-11443, 1980). A shift uses no measured value. Against measurements, this study's HSE06 values (r²SCAN's at metals) were off on average by 0.32 eV (28.4%) in 55 shifts of atoms at interfaces or defects (with the right sign in 50 of the 51 of 0.3 eV or more), 0.33 eV (12.1%) in 16 shifts between layers (with the right sign in 16 of the 16 of 0.3 eV or more) and 0.42 eV (42% of a typical shift of 1 eV) in 38 lines counted from another element's or from a metal's Fermi level. Our marks are 25% with nine right signs in ten for each of the first two groups, and 0.5 eV for the third. By those, the first misses. Without GeO₂'s values, whose miss led us to change Ge's PAW file, the first group was 0.29 eV (26.6%) off, and the first misses. 49 more measured values have no calculated one. A measured peak's assignment to a bonding is itself often inferred, and some were measured on another shell, as Ga's and Ge's 3d. Of the shifts in the first two groups, W's 3 were 0.08 eV (22%) off, too small. As a test of the frozen core, HSE06's shifts between gas molecules were set against all-electron ΔSCF in PySCF: W 4f was, in one shift, 0.20 eV (5%) too large. Each value is one atom's, in one small model, and atoms of one bonding differ by a few tenths of an eV in a glass. The core is frozen but for the hole."], "members": [{"member": "interstitial H, 1.3 Å outside the electrode's outer plane at interface 1: W71, bonded to the added H, with bonds to seven W, one H and one O", "r²SCAN": 0.13, "LAK": 0.15, "PBEsol": 0.11}, {"member": "interstitial N, 1.7 Å into the monoclinic HfO₂(010) from the electrode's outer plane at interface 1: W70, bonded to the added N, with bonds to eight W, one N and one O", "note": "With the defect, O78 lies 2.2 Å from its own site in the clean stack; the added N256 has taken the site of O78.", "r²SCAN": 0.42, "LAK": 0.44, "PBEsol": 0.37}, {"member": "interstitial O, 1.5 Å into the monoclinic HfO₂(010) from the electrode's outer plane at interface 1: W70, bonded to the added O, with bonds to nine W and two O", "r²SCAN": 0.4, "LAK": 0.41, "PBEsol": 0.38}], "agreement": {"margin": 0.1, "all methods": {"on_each_member's_sign": {"agree": 3, "disagree": 0}, "on_each_pair's_order": {"agree": 2, "disagree": 0, "too_close_to_tell": 1}}, "LAK against r²SCAN": {"on_each_member's_sign": {"agree": 3, "disagree": 0}, "on_each_pair's_order": {"agree": 2, "disagree": 0, "too_close_to_tell": 1}, "mean_difference": 0.0167, "mean_absolute_difference_as_percent_of_the_mean_size": 5.3, "mean_absolute_difference_in_changes_between_members_as_percent_of_their_mean_size": 3.4}, "PBEsol against r²SCAN": {"on_each_member's_sign": {"agree": 3, "disagree": 0}, "on_each_pair's_order": {"agree": 2, "disagree": 0, "too_close_to_tell": 1}, "mean_difference": -0.03, "mean_absolute_difference_as_percent_of_the_mean_size": 9.5, "mean_absolute_difference_in_changes_between_members_as_percent_of_their_mean_size": 10.3}}}]}